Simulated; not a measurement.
{"formula": "Mg2ZrPd3", "space_group": "P4/mmm", "property": "relaxed structure and formation energy", "method": {"name": "r²SCAN", "program": "dft", "known_error": "On alloys and other crystals with few anions or none in our tests, it missed measured formation enthalpies by 0.05 eV per atom and volumes by 1.5% on average. Its competing phases and elements may have used any of our builds. Put on one zero, their energies agreed within 0.13 meV per atom in nine of ten, but about one magnetic run in fifty ended in another state."}, "notes": ["A learned potential took the relaxation's first steps, and DFT finished it. No distortion of lower symmetry was looked for, except any that an order of spins or orbitals brings, so the crystal may be unstable against one.", "The hull is built from a list of measured and predicted phases of these elements, in the same method. Most of those were relaxed by a learned potential and then loosely by DFT, which in a few left the potential's cell as it was.", "In our tests the cohesive energies of 22 transition metals missed by 0.4 eV per atom on average, and a compound carries its elements' errors in proportion.", "The states at the Fermi level are averaged over about 0.1 eV.", "A label such as Pd1 counts that element's sites, in the structure's order.", "The formation energy is relative to hcp Mg, ω-Zr (lower in r²SCAN than its usual form) and fcc Pd (ferromagnetic in r²SCAN, unlike the real metal; the moments lower that metal by about 10 meV per Pd atom).", "Our list of phases has no other structure of this formula, so none was compared."], "caution": "Some of these results are doubtful; see the notes after them.", "structure": {"cell": {"a": 3.077, "c": 10.496}, "sites": [["Mg", "2g", 0, 0, 0.3422], ["Zr", "1a", 0, 0, 0], ["Pd", "1d", 0.5, 0.5, 0.5], ["Pd", "2h", 0.5, 0.5, 0.1823]], "relaxed_in": "r²SCAN", "before_relaxation": {"source": "a calculated one from the Alexandria database", "space_group": "P4/mmm", "cell": {"a": 3.184, "c": 10.104}, "sites": [["Mg", "2g", 0, 0, 0.3423], ["Zr", "1a", 0, 0, 0], ["Pd", "1d", 0.5, 0.5, 0.5], ["Pd", "2h", 0.5, 0.5, 0.1796]]}}, "values": {"formation_energy_eV_per_atom": -0.685, "energy_above_hull_meV_per_atom": 21, "cohesive_energy_eV_per_atom": 4.25, "band_gap_eV": 0.0, "states_at_fermi_level_per_eV_per_atom": 0.45, "unenhanced_sommerfeld_coefficient_mJ_per_K2_per_mol_of_atoms": 1.06, "density_g_per_cm3": 7.67, "volume_Å3_per_atom": 16.56, "magnetic_order": "antiferromagnetic", "kind_of_order_is_decided_in_this_method": false, "net_moment_μB_per_formula_unit": 0.0, "dimensions_of_bonding": 3, "is_polar": false, "nearest_neighbours_Å": {"Mg–Pd": 2.73, "Zr–Pd": 2.9}, "neighbours": {"Mg": "8 Pd (4 at 2.73 and 4 at 2.75 Å) and 4 Mg at 3.08 Å", "Zr": "8 Pd at 2.90 Å and 4 Zr at 3.08 Å [cuboctahedron]", "Pd1": "8 Mg at 2.73 Å and 4 Pd at 3.08 Å", "Pd2": "4 Mg at 2.75 Å, 4 Zr at 2.90 Å and 4 Pd at 3.08 Å"}, "shortest_distances_of_other_pairs_Å": {"Mg–Zr": 3.59}, "lowest_mixture_of_other_formulas": [{"formula": "MgZrPd2", "space_group": "Fm-3m", "share_of_atoms": 0.667, "formation_energy_eV_per_atom": -0.7, "structure_is_from": "the Materials Project"}, {"formula": "MgPd", "space_group": "Pm-3m", "share_of_atoms": 0.333, "formation_energy_eV_per_atom": -0.717, "structure_is_from": "the Materials Project"}], "energy_above_that_mixture_meV_per_atom": 21}, "notes_on_the_results": {"notes": ["The magnetic order is undecided, since the lowest states are too close to rank with confidence. DFT often gives a metal weak moments that the real one lacks, so this one's may not be real."]}, "run_times": {"relaxation_and_ground_state": ["The learned potential PET-MAD, first guess at the structure, which DFT may not use (6 atoms): 13 s on 4 vCPUs (AMD EPYC).", "r²SCAN single point, 17 runs: from 6 s (6 atoms, 324 k-points, light settings) to 31 s (12 atoms, 200 k-points, spin-polarised, light settings) on 4 vCPUs (AMD EPYC), summing to 5.0 min.", "r²SCAN single point, 2 runs (spin-polarised): 16 s (24 atoms, 81 k-points, light settings) and 16 s (12 atoms, 484 k-points) on 16 vCPUs (AMD EPYC).", "r²SCAN relaxation, 3 runs (6 atoms): from 13 s (392 k-points, 5 steps) to 26 s (384 k-points, 14 steps) on 4 vCPUs (AMD EPYC), summing to 53 s.", "r²SCAN relaxation, 2 runs (spin-polarised, 5 steps): 8 s (6 atoms, 392 k-points) and 32 s (12 atoms, 484 k-points) on 16 vCPUs (AMD EPYC).", "r²SCAN single point with band energies (12 atoms, 484 k-points, bands at 126 k-points, spin-polarised): 32 s on 16 vCPUs (AMD EPYC).", "Together these used 52 vCPU-minutes."]}}